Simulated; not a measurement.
{"formula": "Ti2CuZn3", "space_group": "Fmmm", "property": "plasma frequency and Fermi velocity", "method": {"name": "r²SCAN", "program": "The DFT code and BoltzTraP2 26.3.1", "known_error": "In our tests on 28 metals, its plasma frequencies missed the measured ones by 13% in the median and were mostly too high, most of all in the magnets Fe and FeSn, at 1.7 and 2.6 times the measured."}, "notes": ["BoltzTraP2 interpolated the bands from 205 irreducible k-points. The sums over the Fermi surface are at 300 K, without spin–orbit coupling. The plasma frequency is Drude's, unscreened. All electrons are taken to have one mean free path λ, which isn't calculated. Correlations that make electrons heavier are left out.", "These are the figures of the magnetic order that is given, and can change much with that order.", "The remaining notes are on the crystal's structure and ground state.", "r²SCAN can give a metal moments that are too large, or that the real one lacks, and can choose the wrong order."], "caution": "The crystal's structure or ground state is in some doubt; see the notes after the results.", "values": {"plasma_frequency_eV": 3.47, "rms_fermi_velocity_1e5_m_per_s": 3.96, "resistivity_times_mean_free_path_1e-16_ohm_m2": 17.4, "lowest_plasma_frequency_eV": 2.41, "highest_plasma_frequency_eV": 4.84, "resistivity_times_mean_free_path_along_best_axis_1e-16_ohm_m2": 9.58, "resistivity_times_mean_free_path_along_worst_axis_1e-16_ohm_m2": 32.6, "spin_polarisation_of_current_percent": -43}, "structure": {"cell": {"a": 5.666, "b": 8.436, "c": 14.601}, "sites": [["Ti", "8f", 0.25, 0.25, 0.25], ["Ti", "8g", 0.2454, 0, 0], ["Cu", "8i", 0, 0, 0.1666], ["Zn", "8i", 0, 0, 0.3321], ["Zn", "16m", 0, 0.2488, 0.084]], "relaxed_in": "r²SCAN", "starting_structure": "a calculated one from the Alexandria database"}, "ground_state": {"method": "r²SCAN", "program": "dft", "energy_above_hull_meV_per_atom": 54, "magnetic_order": "ferromagnetic", "kind_of_order_is_decided_in_this_method": false}, "notes_on_the_results": {"notes": ["The plasma frequency is 4.84 eV along a, 2.61 along b and 2.41 along c, with a root mean square of 3.47.", "The resistivity times λ is 9.58 × 10⁻¹⁶ Ω m² along a, 26.9 along b and 32.6 along c, with a harmonic mean of 17.4.", "The mean plasma frequency is 1.85 eV for the majority spin and 2.93 eV for the minority spin, which add in squares. In these sums the two spins have 0.21 and 0.22 states per eV and atom, with root-mean-square velocities of 3.04 and 4.65 × 10⁵ m/s. With one relaxation time, the current's spin polarisation is 43%, in favour of the minority spin.", "The remaining notes are on the crystal's structure and ground state.", "The magnetic order is undecided, since the lowest states are too close to rank with confidence."]}, "run_times": {"this_property": ["r²SCAN single point with band energies, 3 runs (12 atoms, 600 k-points, spin-polarised): from 28 s (bands at 320 k-points) to 60 s (bands at 205 k-points) on 16 vCPUs, summing to 2.2 min.", "BoltzTraP2, band interpolation and Boltzmann transport, 2 runs (12 atoms, 16 bands): 6 s (96 irreducible k-points) and 7 s (205 irreducible k-points) on 4 vCPUs (AMD EPYC).", "Together these used 36 vCPU-minutes."]}}